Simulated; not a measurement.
{"formula": "AgZnGa", "space_group": "C2/m", "property": "optical response and colour of a metal", "method": {"name": "r²SCAN", "program": "dft", "known_error": "In our tests on 21 metals, its reflectance near 633 nm missed the measured one by 4 percentage points in the median, but by 19 to 28 in copper, TiN and AuAl₂, and in an earlier test by 38 in VN."}, "notes": ["The spectrum is that of independent particles, without local fields or spin–orbit coupling. The free electrons' damping isn't calculated, but taken as 0.1 eV. The transitions between bands are smeared by 0.1 eV, and their lifetimes, which would smooth peaks and dips, are left out.", "A reflectance is a flat surface's at normal incidence, and the colour is that of its mirror reflection in daylight. They and ε are means over polarisations. The film is free-standing and has that mean ε, and the sunlight is AM1.5G. The sphere is far smaller than the wavelength, and a value for a range is a mean over photon energy.", "r²SCAN puts the filled d bands of Ag too high, so any transitions from them begin too low, in a true metal by some tenths of an eV.", "The lowest plasmon is taken as the first energy at which ε₁ rises through zero with an ε₂ under 2, or under 5 if that zero is sharp. The strongest peak of energy loss can lie far higher. Over 8 eV ε₁ often grazes zero, so the plasmon can be many eV wide, and another zero could have counted. Its energy hasn't been tested against measurement."], "structure": {"cell": {"a": 8.638, "b": 3.965, "c": 6.441, "beta": 110.97}, "sites": [["Ag", "4i", 0.1224, 0, 0.4067], ["Zn", "4i", 0.3893, 0, 0.2805], ["Ga", "4i", 0.3396, 0, 0.8662]], "relaxed_in": "r²SCAN", "starting_structure": "a calculated one from the Alexandria database"}, "values": {"unscreened_plasma_energy_of_free_electrons_eV": 7.43, "least_unscreened_plasma_energy_over_polarisations_eV": 6.95, "polarisation_of_plasmon_and_onset": "none, as they are those of the mean ε", "lowest_plasmon_eV": 11.56, "interband_onset_eV": null, "reflectance_percent": {"450 nm": 71, "550 nm": 74, "633 nm": 75, "650 nm": 75}, "permittivity_at_633_nm": {"ε1": -19, "ε2": 19}, "interband_ε2": {"0.5 eV": 78, "0.75 eV": 72, "1 eV": 50, "1.25 eV": 32, "1.5 eV": 24, "2 eV": 18, "3 eV": 11, "5 eV": 3.1}, "plasmonic_quality_−ε1/ε2_at_633_nm": 0.96, "colour_CIELAB": {"L*": 89, "a*": 0, "b*": 2, "C*": 2}, "sunlight_absorbed_by_an_opaque_piece_percent": 21, "daylight_through_a_10_nm_film_percent": 20, "width_of_hyperbolic_range_eV": 0.0, "absorption_of_a_small_sphere_in_water_um2_per_um3": {"400 to 700 nm": 12, "700 to 1350 nm": 2.4}, "mean_interband_ε2_from_800_to_2500_nm": 50}, "ground_state": {"method": "r²SCAN", "program": "dft", "energy_above_hull_meV_per_atom": 84, "magnetic_order": "none"}, "notes_on_the_results": {"notes": ["The free electrons' plasma energy is 7.43 eV (7.7 along b, 7.6 at 55° from a and 6.9 at 34° from c). With the transitions between bands, the lowest plasmon lies at 11.56 eV, where the mean ε₁ rises through zero and ε₂, with the free electrons' part, is 1.1.", "The mean ε₂ of the transitions between bands is already over 1 at 0.3 eV, the lowest energy that is looked at, so no onset is given. A clear window, in which it stays under 1 just above the plasmon, is looked for only where the plasmon lies under 5 eV.", "At 633 nm, by axis, ε is −28 + 16i at 40° from a, −18 + 16i along b and −8.8 + 26i at 19° from c. Depending on the polarisation, the reflectance runs from 65 to 84%, a contrast of 19 points.", "The absorption of a small sphere of it in water has no strong, clear peak between 0.5 and 5 eV, but rises to 159 μm² per μm³ by 5 eV. The sphere's plasmon needs ε₁ near −3.5 and a small ε₂.", "The remaining notes are on the crystal's structure and ground state.", "Another structure of this formula, one from Alexandria in space group P3m1, lies 14 meV per atom below the crystal."]}, "run_times": {"this_property": ["r²SCAN single point with independent-particle optics (6 atoms, 576 k-points, 288-point k-mesh for the optics, 78 bands, k·p interpolation between the k-points): 1.8 min on 4 vCPUs (Intel Xeon)."]}}